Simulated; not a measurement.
{"formula": "KLiP2O6", "space_group": "C2/c", "property": "orbital make-up of the electronic states", "method": {"name": "r²SCAN, with Löwdin's projections of the states", "program": "our DFT code", "known_error": "In our tests on 61 crystals, our DFT code and VASP agreed within 0.05 eV on a centre and 1 point on a share nine times in ten, but another choice of orbitals often changes a share by 10 to 60% of itself, and typically moves a centre by 0.1 eV, or by 0.3 for an early metal's d and 0.7 for a metal's p."}, "notes": ["Our DFT code projects the states on free atoms' orbitals, made orthogonal by Löwdin's method, and our own script averages over energy, so counts and shares are approximate.", "A shell's centre is the mean energy of the middle 80% of its filled states, over all its element's atoms, and its marks are the means around their 10% and 90% points. Its count includes its share of the bonds, so a formally empty shell has one too.", "What a shell has below the lowest energy that is counted, as in the 2s bands of N, O and F, is left out, so its count can be short.", "Energies are from the valence-band top, and states are counted down to −12 eV, or −17 for K 3p. A shell may have gaps between its marks, so its centre is a mean and needn't be a level. Weight in a distant band can pull a mark far out, and the centre too.", "The shares of the highest filled and the lowest empty state are means over any states that are degenerate with them. Those within 0.3 eV can differ, since a flatter band nearby can outweigh that state.", "The remaining notes are on the crystal's structure and ground state.", "The gap in r²SCAN is typically 20 to 30% too narrow, by our tests."], "caution": "Some of these results are doubtful; see the notes after them.", "values": {"filled_shells": {"K 3p": {"electrons_per_atom": 6.0, "centre_eV": -10.64, "lower_mark_eV": -10.7, "upper_mark_eV": -10.5}, "P 3p": {"electrons_per_atom": 1.2, "centre_eV": -5.29, "lower_mark_eV": -9.8, "upper_mark_eV": -1.7}, "O 2p": {"electrons_per_atom": 5.1, "centre_eV": -2.56, "lower_mark_eV": -6.7, "upper_mark_eV": -0.4}}, "shares_within_0.3_eV_of_the_valence_band_top_percent": {"O 2p": 98, "P 3p": 1, "the rest": 2}, "shares_within_0.3_eV_of_the_conduction_band_bottom_percent": {"O 2p": 3, "the rest": 97}, "shares_of_the_highest_filled_state_percent": {"O 2p": 98, "P 3p": 1, "the rest": 1}, "shares_of_the_lowest_empty_state_percent": {"O 2p": 2, "the rest": 98}}, "structure": {"cell": {"a": 13.705, "b": 13.814, "c": 11.844, "beta": 90.34}, "sites": [["K", "8f", 0.1272, 0.1254, 0.4707], ["K", "8f", 0.1539, 0.3764, 0.0428], ["Li", "8f", 0.0688, 0.1868, 0.9338], ["Li", "8f", 0.1929, 0.4202, 0.3725], ["P", "4e", 0, 0.4788, 0.25], ["P", "4e", 0, 0.9639, 0.25], ["P", "8f", 0.0799, 0.3692, 0.5992], ["P", "8f", 0.1499, 0.0967, 0.1639], ["P", "8f", 0.2082, 0.2595, 0.7496], ["O", "8f", 0.0021, 0.0877, 0.6403], ["O", "8f", 0.0032, 0.4497, 0.6421], ["O", "8f", 0.0208, 0.2936, 0.5415], ["O", "8f", 0.0812, 0.1501, 0.0892], ["O", "8f", 0.0914, 0.0367, 0.2587], ["O", "8f", 0.0941, 0.426, 0.2586], ["O", "8f", 0.1194, 0.3308, 0.7193], ["O", "8f", 0.1605, 0.4167, 0.5359], ["O", "8f", 0.1918, 0.2277, 0.8684], ["O", "8f", 0.1985, 0.1701, 0.2543], ["O", "8f", 0.2259, 0.0347, 0.1115], ["O", "8f", 0.2227, 0.1887, 0.6571]], "relaxed_in": "r²SCAN", "starting_structure": "a measured one from the Crystallography Open Database"}, "ground_state": {"method": "r²SCAN", "program": "our DFT code", "energy_above_hull_meV_per_atom": 0, "magnetic_order": "none"}, "notes_on_the_results": {"notes": ["The highest energy at which K 3p holds most of the states is −10.49 eV, with no empty range between that and the next filled states.", "The rest of the states lies in shells that aren't named, such as most elements' outer s, or in no orbital, as between the atoms. At the conduction-band bottom it is so large that the named shells are a poor description. Most metals' empty p shells aren't projected on, so their neighbours' counts and shares take in part of that weight."]}, "run_times": {"this_property": ["Our DFT code, r²SCAN single point with density of states (80 atoms, 3×3×3 k-mesh, 180-point k-mesh for the density of states): 5.1 min on 16 vCPUs (AMD EPYC)."]}}